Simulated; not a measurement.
{"formula": "Ni2Hf0.5Ta0.5Al", "space_group": "Fm-3m", "property": "random alloy", "of": {"alloy": "Ni2Hf1-xTaxAl", "x": 0.5}, "method": {"name": "r²SCAN on a special quasirandom cell of 64 atoms, at 0 K and without the entropy of mixing", "program": "The DFT code, and icet 4.0 for the arrangement", "known_error": "We have no test on such alloys, and in our tests on eight alloys of two metals, the mixing energy missed the measured or fitted one by 17 meV per atom on average, and by 48 in Cu–Au."}, "notes": ["Neither end member was found to have moments, and the cell was calculated without spin.", "The distances are means over each shared site's 8 nearest atoms."], "structure": {"cell": {"a": 5.992}, "sites": [["Ni", "8c", 0.25, 0.25, 0.25], [{"Hf": 0.5, "Ta": 0.5}, "4a", 0, 0, 0], ["Al", "4b", 0.5, 0.5, 0.5]], "relaxed_in": "r²SCAN", "starting_structure": "one between the relaxed Ni2HfAl and Ni2TaAl, both begun in the structure of Ni2HfAl, which is a calculated one from the Materials Project"}, "values": {"mixing_energy_meV_per_atom": -6.4, "interaction_parameter_eV_per_shared_site": -0.102, "formation_energy_eV_per_atom": -0.561, "density_g_per_cm3": 10.01, "volume_Å3_per_atom": 13.44, "volume_above_vegards_law_percent": 0.1, "mean_nearest_neighbour_distances_Å": {"Ni–Hf": 2.64, "Ni–Ta": 2.55}}, "ground_state": {"method": "r²SCAN", "program": "dft", "energy_above_hull_meV_per_atom": 9}, "notes_on_the_results": {"notes": ["Among measured and predicted phases the hull is of Ni2HfAl (P6_3/mmc) and Ni2TaAl (P6_3/mmc), and lies 15 meV per atom below the end members in this structure, from which the mixing energy is taken.", "The mixing energy takes the end members on the cell's own k-points, and would be −6.1 meV per atom with them on their usual meshes. In our tests on small cells of metals, the k-points left errors of up to 4 meV per atom in the mixing energy.", "The structure is the supercell's average, in Ni2HfAl's symmetry, and the atoms lie up to 0.14 Å from its sites. A learned potential took the relaxation's first steps, and DFT finished it.", "The formation energy is relative to ferromagnetic fcc Ni, hcp Hf, bcc Ta and fcc Al."]}, "run_times": {"this_property": ["r²SCAN single point, 15 runs: from 3 s (4 atoms, 6×6×6 k-mesh, spin-polarised) to 17 s (8 atoms, 256 k-points, spin-polarised, light settings) on 4 vCPUs, summing to 1.8 min.", "r²SCAN relaxation, 2 runs (4 atoms): 4 s (9×9×9 k-mesh, 3 steps) and 7 s (16×16×16 k-mesh, 4 steps) on 4 vCPUs.", "r²SCAN single point with band energies (4 atoms, 9×9×9 k-mesh, bands at 132 k-points): 6 s on 4 vCPUs (Intel Xeon 6975P-C).", "r²SCAN single point with density of states (4 atoms, 14×14×14 k-mesh): 5 s on 4 vCPUs (AMD EPYC 9R45).", "r²SCAN+SOC single point with density of states (4 atoms, 14×14×14 k-mesh): 17 s on 4 vCPUs (Intel Xeon 6975P-C).", "The learned potential PET-OMat, first guess at the structure, which DFT may not use (4 atoms): 8 s on 4 vCPUs (AMD EPYC).", "r²SCAN single point, 13 runs: from 5 s (4 atoms, 9×9×9 k-mesh, light settings) to 20 s (8 atoms, 432 k-points, spin-polarised, light settings) on 4 vCPUs (AMD EPYC), summing to 1.9 min.", "r²SCAN single point (64 atoms, 5×5×5 k-mesh): 5.2 min on 16 vCPUs (AMD EPYC).", "r²SCAN relaxation, 2 runs (4 atoms, 5 steps): 8 s (9×9×9 k-mesh) and 15 s (16×16×16 k-mesh) on 4 vCPUs (AMD EPYC).", "r²SCAN relaxation (64 atoms, 4×4×4 k-mesh, 5 steps): 5.4 min on 16 vCPUs (AMD EPYC).", "r²SCAN single point with band energies (4 atoms, 1,024 k-points, bands at 145 k-points): 8 s on 4 vCPUs (AMD EPYC).", "The learned potential PET-MAD, relaxations of the shaken end members, with the choice of their supercell (64 atoms): 38 s on 4 vCPUs (AMD EPYC).", "icet and the learned potential PET-MAD, search for a special quasirandom structure, and its relaxation to start DFT from (64 atoms): 22 s on 4 vCPUs (AMD EPYC).", "Together these used 3.2 vCPU-hours.", "Of these, the runs added for a random alloy's supercell (methods run: r²SCAN, a learned potential) used 3.2 vCPU-hours.", "A calculation may also rest on runs that weren't added for it.", "Its runs, timed or not, include those on its pure end members."]}}